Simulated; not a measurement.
{"formula": "Sc2MoFe3", "space_group": "P6_3/mmc", "property": "magnetocrystalline anisotropy and orbital moments", "method": {"name": "r²SCAN with spin–orbit coupling, in the projected form, by second variation, summed by tetrahedra, without the spins' canting", "program": "dft", "known_error": "On 20 ferromagnetic metals in our tests, given their measured structures and orders, it had the measured easy direction for 16 and the anisotropy constant within a factor of two for 10, but another order can reverse its sign. r²SCAN has no unique form for spins that can tilt. On 60 random magnets with small cells, in the DFT code but with smearing, older PAW data and coarser k-meshes, the spin–orbit part in its multicollinear form, which we trust less, differed from the projected form's by a median of 21%, and had the other sign for 6."}, "notes": ["The anisotropy is for 0 K, and includes the dipolar energy. We haven't tested the orbital moments against measurements.", "The remaining notes are on the crystal's structure and ground state.", "r²SCAN puts the magnetic metals Cr, Fe and Co too low in energy beside many of their compounds, so one that has been made can seem unstable, most of all where that element is among its competing phases.", "r²SCAN can give a metal moments that are too large, or that the real one lacks, and can choose the wrong order."], "structure": {"cell": {"a": 5.11, "c": 8.162}, "sites": [["Sc", "4f", "1/3", "2/3", 0.0615], ["Mo", "2a", 0, 0, 0], ["Fe", "6h", 0.8279, 0.6558, 0.25]], "relaxed_in": "r²SCAN", "starting_structure": "a calculated one from the Alexandria database"}, "values": {"anisotropy_constant_MJ_per_m3": -0.065, "anisotropy_energy_meV_per_magnetic_atom": -0.012, "easy_plane_at_right_angles_to": "c", "direction_is_clear_of_the_k_point_error": false, "orbital_moments_μB": {"spins along c": {"Sc": -0.005, "Fe": 0.044}, "spins along a": {"Sc": 0.001, "Fe": 0.047}}}, "ground_state": {"method": "r²SCAN", "program": "dft", "energy_above_hull_meV_per_atom": 78, "magnetic_order": "antiferromagnetic"}, "notes_on_the_results": {"notes": ["In the calculated order, spins are parallel out to 2.64 Å, and opposed in all of the Fe–Fe pairs at 4.36 Å and in none at 4.43 Å. The real crystal's pattern can be another.", "Spin–orbit coupling is added to the collinear state by second variation. In r²SCAN the spin moments within atomic spheres are Sc ±0.13, Fe ±2.38 μB.", "The spins come out lying in the plane at right angles to c. Along c they cost 0.0125 meV per magnetic atom more, so K = −0.065 MJ/m³, to within about 0.053 from the k-points and how they are summed. K is too near its error, so which direction is easier isn't settled.", "In meV per magnetic atom, the energy along a less that along c is made of +0.074 from spin–orbit coupling in second variation with smearing, +0.000 from removing the smearing and −0.086 from the dipolar fields between the atoms (without a sample's shape). Half the change in each element's spin–orbit energy is Sc +0.007, Mo +0.004, Fe +0.064. That splits what two elements cause together equally between them, and would add up to the first part if second order were exact.", "Orbital moments are means over a site's atoms, projected on orthogonalised (Löwdin) atomic orbitals, in second variation, and positive where parallel to the atom's spin.", "The dipolar part is summed over the spin density of the run without spin–orbit coupling. It leaves out each atom's field on itself, taking an atom to be all the points that lie nearest to it. With touching spheres as the atoms, it would be −0.088 meV per magnetic atom, in place of −0.086.", "In its projected form, r²SCAN sees the spin density only along the direction that is being tested, so a tilt of the spins away from that direction has no exchange field. Symmetry lets the spins cant when they lie along some of these directions. The projected form leaves out the energy of that canting, which can exceed the whole anisotropy, and reverse its sign.", "The finest k-mesh has 2,560 points. The directions' energies are summed on it by tetrahedra, which have no smearing but converge more slowly with the k-mesh. The density, the spin and orbital moments and the elements' shares have a Gaussian smearing of 0.1 eV. The PAW data and the cutoff, of 561 eV, are the defaults of the DFT code."]}, "run_times": {"this_property": ["r²SCAN single point (12 atoms, 320 k-points, spin-polarised): 69 s on 4 vCPUs (Intel Xeon).", "NumPy and SciPy, dipolar sum over the spin density: 10 s on 4 vCPUs (Intel Xeon).", "r²SCAN single point with force-theorem magnetic anisotropy, continued from the converged state (12 atoms, 320 k-points, 2,560-point k-mesh for the non-self-consistent bands, spin-polarised): 9.4 min on 4 vCPUs (Intel Xeon).", "Together these used 43 vCPU-minutes."]}}